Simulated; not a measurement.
{"formula": "TiTa5Nb2", "space_group": "I4/mmm", "property": "plasma frequency and Fermi velocity", "method": {"name": "r²SCAN", "program": "The DFT code and BoltzTraP2 26.3.1", "known_error": "In our tests on 28 metals, its plasma frequencies missed the measured ones by 13% in the median and were mostly too high, most of all in the magnets Fe and FeSn, at 1.7 and 2.6 times the measured."}, "notes": ["BoltzTraP2 interpolated the bands from 876 irreducible k-points. The sums over the Fermi surface are at 300 K, without spin–orbit coupling. The plasma frequency is Drude's, unscreened. All electrons are taken to have one mean free path λ, which isn't calculated. Correlations that make electrons heavier are left out."], "structure": {"cell": {"a": 6.595, "c": 6.584}, "sites": [["Ti", "2a", 0, 0, 0], ["Ta", "2b", 0, 0, 0.5], ["Ta", "8f", 0.25, 0.25, 0.25], ["Nb", "4c", 0, 0.5, 0]], "relaxed_in": "r²SCAN", "starting_structure": "a calculated one from the Alexandria database"}, "values": {"plasma_frequency_eV": 7.21, "rms_fermi_velocity_1e5_m_per_s": 5.1, "resistivity_times_mean_free_path_1e-16_ohm_m2": 5.17, "lowest_plasma_frequency_eV": 7.14, "highest_plasma_frequency_eV": 7.34, "resistivity_times_mean_free_path_along_best_axis_1e-16_ohm_m2": 4.97, "resistivity_times_mean_free_path_along_worst_axis_1e-16_ohm_m2": 5.27}, "ground_state": {"method": "r²SCAN", "program": "dft", "energy_above_hull_meV_per_atom": 31, "magnetic_order": "none"}, "notes_on_the_results": {"notes": ["The plasma frequency is 7.14 eV in the ab plane and 7.34 along c, with a root mean square of 7.21. On their own k-mesh, these sums have 1.37 states per eV and atom at the Fermi level.", "The resistivity times λ is 5.27 × 10⁻¹⁶ Ω m² in the ab plane and 4.97 along c, with a harmonic mean of 5.17."]}, "run_times": {"this_property": ["r²SCAN single point with band energies, 2 runs (8 atoms, 7×7×7 k-mesh): 14 s (bands at 59 k-points) and 19 s (bands at 138 k-points) on 4 vCPUs (AMD EPYC).", "r²SCAN single point with band energies, 5 runs (8 atoms, 7×7×7 k-mesh): from 10 s (bands at 349 k-points) to 16 s (bands at 876 k-points) on 16 vCPUs (AMD EPYC), summing to 65 s.", "BoltzTraP2, band interpolation and Boltzmann transport, 4 runs (8 atoms, 10 bands): from 10 s (349 irreducible k-points) to 12 s (876 irreducible k-points) on 4 vCPUs (AMD EPYC), summing to 44 s.", "Together these used 22 vCPU-minutes."]}}